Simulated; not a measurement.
{"formula": "Sr3AgIn", "space_group": "Cmcm", "property": "electric field gradients and quadrupole couplings", "method": {"name": "r²SCAN", "program": "dft", "known_error": "In our tests on 74 crystals, 83 quadrupole couplings of various elements lay typically 10% from the measured ones, and within 25% four times in five, though small ones can be far off."}, "notes": ["The gradients are for atoms at rest. Vzz is the tensor's principal value of largest size. A coupling is the size of eQVzz/h, for the isotope's tabulated quadrupole moment Q (Stone, IAEA, INDC(NDS)-0833, 2021). A site's number counts its element's sites in the structure's order.", "Spin–orbit coupling is left out, which can move the gradients at and beside In. In our tests it moved some heavy elements' by next to nothing, and Bi's in Bi₂Se₃ by over half."], "caution": "Some of these results are doubtful; see the notes after them.", "values": {"sites": {"Sr1": {"Vzz_1e21_V_per_m2": -2.44, "asymmetry": 0.21, "isotope": "87Sr", "quadrupole_coupling_size_MHz": 18.0, "highest_NQR_line_MHz": 2.99}, "Sr2": {"Vzz_1e21_V_per_m2": 1.02, "asymmetry": 0.09, "isotope": "87Sr", "quadrupole_coupling_size_MHz": 7.51, "highest_NQR_line_MHz": 1.25}, "Sr3": {"Vzz_1e21_V_per_m2": -2.2, "asymmetry": 0.44, "isotope": "87Sr", "quadrupole_coupling_size_MHz": 16.2, "highest_NQR_line_MHz": 2.66}, "Ag": {"Vzz_1e21_V_per_m2": 1.74, "asymmetry": 0.36}, "In": {"Vzz_1e21_V_per_m2": 0.8, "asymmetry": 0.8, "Vzz_axis": "along a", "isotope": "115In", "quadrupole_coupling_size_MHz": 14.9, "highest_NQR_line_MHz": 2.36}}}, "structure": {"cell": {"a": 5.708, "b": 22.424, "c": 5.696}, "sites": [["Sr", "4c", 0, 0.0757, 0.25], ["Sr", "4c", 0, 0.2491, 0.25], ["Sr", "4c", 0, 0.4218, 0.25], ["Ag", "4c", 0, 0.6611, 0.25], ["In", "4c", 0, 0.8411, 0.25]], "relaxed_in": "r²SCAN", "starting_structure": "a calculated one from the Alexandria database"}, "ground_state": {"method": "r²SCAN", "program": "dft", "energy_above_hull_meV_per_atom": 63, "magnetic_order": "none"}, "notes_on_the_results": {"notes": ["At In, a coarser mesh of k-points changes the gradient by 21%.", "By Löwdin's projections, In's p orbital along the axis of Vzz holds 0.82 electrons, and the two across it 0.85 each on average. These counts move charge from anions to cations, so they compare only between sites with like neighbours, and to about 0.03 electron. In our tests an imbalance of under 0.2 electron followed the gradient poorly.", "At Sr1, Sr2, Sr3 and Ag, a coarser mesh of k-points may change the gradient by up to a quarter, or by 0.04 × 10²¹ V/m² where it is small."]}, "run_times": {"this_property": ["r²SCAN single point with electric field gradients, 2 runs (10 atoms): 17 s (512 k-points) and 33 s (1,188 k-points) on 16 vCPUs (AMD EPYC).", "r²SCAN single point (10 atoms, 280 k-points): 44 s on 4 vCPUs (AMD EPYC).", "Together these used 16 vCPU-minutes."]}}